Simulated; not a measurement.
{"formula": "Cu2CoSnS4", "space_group": "I-42m", "property": "relaxed structure and ground state", "method": {"name": "r²SCAN+D3", "program": "dft", "in_general": "The crystal is relaxed with density functional theory in a plane-wave PAW code, using r²SCAN+D3, with spin. That is r²SCAN, a meta-GGA functional, with the D3(BJ) correction for dispersion forces. DFT starts from a learned potential's guess (PET-MAD or PET-OMat) where that lies near the starting structure, and from the starting structure too where the guess goes far. A few collinear magnetic orders are tried wherever a moment survives, and the relaxation keeps the starting symmetry unless such an order lowers it. All this is at 0 K, for perfectly ordered crystals, without zero-point energy, spin–orbit coupling or a Hubbard U. D3 adds an attraction between pairs of atoms, whose strength goes by their elements and their numbers of neighbours. It is used with Becke–Johnson damping and without its three-body term. D4 has one, but its pair terms differ too, since they depend on charges and have other fitted numbers. In the binding between layers, chains or molecules, that difference outweighed the triples in about half of 38 crystals that we compared. For some elements the pairs' strength can change abruptly with the number of neighbours, which put steps of up to 75 meV per atom in the energies of their measured crystals as we scaled the cells. Such steps turned up with Cr, Mn, Fe, Co, Ni, Ge, Mo, Tc, Ru, Pd, In, Sn, W, Re, Tl and Pb, though seldom with some of them."}, "notes": ["The dispersion term of r²SCAN+D3 can change abruptly with an atom's number of neighbours. As we scaled measured crystals' cells, this put steps of up to 15 meV per atom in the energies of some with Co, and of up to 6 meV per atom in the energies of some with Sn. We didn't check this crystal or its elements' references for such a step. One could make its cell and energy wrong."], "structure": {"cell": {"a": 5.345, "c": 10.652}, "sites": [["Cu", "4d", 0, 0.5, 0.25], ["Co", "2a", 0, 0, 0], ["Sn", "2b", 0, 0, 0.5], ["S", "8i", 0.236, 0.236, 0.1316]], "relaxed_in": "r²SCAN+D3", "starting_structure": "a measured one from the Crystallography Open Database", "before_relaxation": {"space_group": "I-42m", "cell": {"a": 5.396, "c": 10.789}, "sites": [["Cu", "4d", 0, 0.5, 0.25], ["Co", "2a", 0, 0, 0], ["Sn", "2b", 0, 0, 0.5], ["S", "8i", 0.2421, 0.2421, 0.1332]]}}, "values": {"volume_Å3_per_atom": 19.02, "density_g_per_cm3": 4.72, "formation_energy_eV_per_atom": -0.463, "band_gap_eV": 0.68, "least_direct_gap_eV": 0.76, "magnetic_order": "antiferromagnetic", "net_spin_moment_μB_per_formula_unit": 0.0, "largest_atomic_spin_moment_μB": 2.22}, "measured": ["Measured at an unlisted temperature: a = 5.396 Å and c = 10.789 Å (Gulay et al., Journal of Alloys and Compounds 377, 306, 2004; COD 1533607). The relaxed volume is 3.1% smaller. In the measured cell, the relaxed fractional coordinates put every atom within 0.05 Å of its measured place."], "notes_on_the_results": {"notes": ["Relaxed Cu₂CoSnS₄: space group I-42m, 8 atoms in the primitive cell, 19.02 Å³ per atom, 4.72 g/cm³", "Neighbours: Cu has 4 S at 2.27 Å [CuS₄ tetrahedron]. Co has 4 S at 2.27 Å [CoS₄ tetrahedron, angles 104 to 112°]. Sn has 4 S at 2.44 Å [SnS₄ tetrahedron]. S has 1 Co at 2.27 Å, 2 Cu at 2.27 Å and 1 Sn at 2.44 Å. The shortest Cu–Co distance is 3.77 Å, Cu–Sn 3.77 Å, Cu–Cu 3.78 Å and Co–Sn 3.78 Å.", "Formation energy: −0.463 eV per atom, from fcc Cu (space group Fm-3m), ferromagnetic fcc Co (space group Fm-3m; r²SCAN+D3 puts this form 24 meV per atom lower than hcp Co), grey Sn (space group Fd-3m) and orthorhombic S₈ (space group Fddd).", "Magnetism: antiferromagnetic, with no net moment. Spins are opposed in half of the Co–Co pairs at 5.35 Å and in half at 6.53 Å. The spins form alternating (101) layers, 4.8 Å apart. The moments within atomic spheres, whose radii are about 0.4 of each atom's shortest bond and so grow with it, are Cu ±0.04, Co ±2.22, S ±0.05 μB.", "This is the lowest state found from five collinear starts. On the structure relaxed from parallel spins, rougher runs with fewer k-points give the states these energies in meV per Co, by the share of Co–Co pairs that are opposed: this order (half at 5.35 Å and half at 6.53 Å), −32; none at 5.35 Å and all at 6.53 Å, −21; all at 5.35 Å and half at 6.53 Å, −18.1; parallel, 0. With each relaxed and with the full k-points, this state lies 30 meV per Co below parallel spins. The list leaves out the state without moments, which lies at +1436.", "Band gap (r²SCAN+D3): 0.68 eV, indirect. The least direct gap is 0.76 eV. That is in the zone of the magnetic cell, which is twice as large as the crystal's primitive cell and folds its bands."]}, "run_times": {"this_calculation": ["r²SCAN+D3 single point, 9 runs: from 6 s (8 atoms, 75 k-points, light settings) to 38 s (8 atoms, 245 k-points, spin-polarised) on 4 vCPUs, summing to 2.8 min.", "r²SCAN+D3 single point, 2 runs (16 atoms, spin-polarised): 13 s (64 k-points, light settings) and 18 s (144 k-points) on 16 vCPUs.", "r²SCAN+D3 relaxation (8 atoms, 147 k-points, spin-polarised, 6 steps): 34 s on 4 vCPUs (AMD EPYC).", "r²SCAN+D3 relaxation (16 atoms, 64 k-points, spin-polarised, 4 steps): 11 s on 16 vCPUs (AMD EPYC).", "r²SCAN+D3 single point with band energies, 2 runs (16 atoms, 144 k-points, spin-polarised): 21 s (bands at 47 k-points) and 47 s (bands at 143 k-points) on 16 vCPUs (AMD EPYC).", "s-dftd3, D3 dispersion energies at several volumes (8 atoms): 2 s on 4 vCPUs (AMD EPYC).", "Together these used 43 vCPU-minutes."]}}